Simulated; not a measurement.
{"formula": "CsNdTa2O7", "space_group": "P4/mmm", "property": "dielectric response", "method": {"name": "r²SCAN perturbation theory, at 0 K", "program": "our DFT code", "known_error": "In our tests against measurements, in r²SCAN, electronic permittivities under 5, in transition metals' compounds, were typically 10% off (4 crystals); in oxides with 4f in the core, three electronic ones were within 7%."}, "notes": ["The indices and the reflectance, at normal incidence, hold well below the gap and above the vibrations, and the polarisability is by Clausius and Mossotti's relation. A single permittivity is a mean over directions, and the single index and the reflectance follow from the mean electronic permittivity. The principal indices are listed lowest first, and the birefringence is their spread.", "Tensors have x along a and y in the plane of a and b, and a Born tensor is that of the atom at its site's listed position, with a row for each direction of the field. An element's sites are numbered in the structure's order.", "The listed frequencies are harmonic, at Γ and transverse, with each degenerate set given once, and a negative one is imaginary. Stability away from Γ wasn't calculated.", "The values leave out spin–orbit coupling.", "The remaining notes are on the crystal's structure and ground state.", "Nd is calculated as trivalent, with its 4f electrons held in the core, so their moment and levels are left out. Its PAW file is pslibrary's, regenerated with an added f projector that was set by agreement with VASP.", "The gap in r²SCAN is usually too narrow, but the 4f levels that are left out, above all Pr's and Tb's, can really lie inside a wide gap, and make the real one narrower still.", "The ground state's values with spin–orbit coupling are our DFT code's without it, plus the changes that VASP finds in r²SCAN, since our DFT code can't add it with our PAW files that hold 4f electrons in the core."], "caution": "Some of these results are doubtful; see the notes after them.", "values": {"static_permittivity": null, "electronic_permittivity": 3.95, "ionic_permittivity": null, "refractive_index": 1.99, "principal_refractive_indices": [1.921, 2.019, 2.019], "birefringence": 0.098, "reflectance_below_the_gap": 0.109, "electronic_polarisability_Å3_per_formula_unit": 20.3, "static_permittivity_tensor": null, "electronic_permittivity_tensor": [[4.07, 0, 0], [0, 4.07, 0], [0, 0, 3.69]], "born_charges_e": [{"site": "Cs", "mean": 1.5, "tensor": [[1.36, 0, 0], [0, 1.36, 0], [0, 0, 1.78]]}, {"site": "Nd", "mean": 3.99, "tensor": [[4.45, 0, 0], [0, 4.45, 0], [0, 0, 3.06]]}, {"site": "Ta", "mean": 6.05, "tensor": [[6.53, 0, 0], [0, 6.53, 0], [0, 0, 5.11]]}, {"site": "O1", "mean": -2.72, "tensor": [[-2.64, 0, 0], [0, -2.64, 0], [0, 0, -2.89]]}, {"site": "O2", "mean": -1.94, "tensor": [[-1.2, 0, 0], [0, -1.2, 0], [0, 0, -3.43]]}, {"site": "O3", "mean": -2.75, "tensor": [[-5.01, 0, 0], [0, -1.9, 0], [0, 0, -1.33]]}], "infrared_active_frequencies_cm-1": [-39, 46, 64, 164, 178, 197, 249, 421, 556, 661, 860], "permittivity_that_each_adds": null, "other_optical_frequencies_cm-1": [83, 118, 199, 221, 292, 325, 467, 649, 925], "highest_polar_longitudinal_frequency_cm-1": 921}, "structure": {"cell": {"a": 3.882, "c": 11.376}, "sites": [["Cs", "1a", 0, 0, 0], ["Nd", "1b", 0, 0, 0.5], ["Ta", "2h", 0.5, 0.5, 0.3036], ["O", "1d", 0.5, 0.5, 0.5], ["O", "2h", 0.5, 0.5, 0.1467], ["O", "4i", 0, 0.5, 0.3417]], "relaxed_in": "r²SCAN", "starting_structure": "a calculated one from the Open Quantum Materials Database"}, "ground_state": {"method": "r²SCAN", "program": "our DFT code", "energy_above_hull_meV_per_atom": 32, "magnetic_order_without_4f_moments": "none"}, "notes_on_the_results": {"notes": ["The static permittivity is too unsure to count as a result. A vibration at Γ is imaginary, at 39i cm⁻¹, so in r²SCAN the crystal would distort, unless zero-point motion or heat holds it. The ions' response holds only at a minimum. Moving the atoms along the vibration at 39i cm⁻¹ would lower the space group to Amm2 or Pmm2, or further, depending on how its components are combined. From the electrons and the real vibrations alone, the static permittivity would be 31.0 in the plane of a and b and 11.2 along c, with a mean of 24.4. That leaves out a polar vibration that came out imaginary or at zero, so a real crystal's value may be far higher for a field along that vibration's dipole.", "The lowest optical vibration's kinetic energy is 73% Nd and 19% O, and the highest one's 92% O.", "By site, the lowest vibration's kinetic energy is 73% Nd and 12% O1.", "The structure's symmetry forbids piezoelectricity."]}, "run_times": {"this_property": ["Our DFT code, r²SCAN DFPT Γ-point phonons, permittivity and Born charges with their ground state (11 atoms, 100 k-points, 400-point k-mesh for the field's response in a reduced basis, 1,536-point k-mesh for the sum of the electric susceptibility): 3.1 min on 16 vCPUs (AMD EPYC)."]}}